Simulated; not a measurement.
{"formula": "BaPdPuO6", "space_group": "P-31c", "property": "orbital make-up of the electronic states", "method": {"name": "r²SCAN, with Löwdin's projections of the states", "program": "our DFT code", "known_error": "In our tests on 61 crystals, our DFT code and VASP agreed within 0.05 eV on a centre and 1 point on a share nine times in ten, but another choice of orbitals often changes a share by 10 to 60% of itself, and typically moves a centre by 0.1 eV, or by 0.3 for an early metal's d and 0.7 for a metal's p."}, "notes": ["Our DFT code projects the states on free atoms' orbitals, made orthogonal by Löwdin's method, and our own script averages over energy, so counts and shares are approximate.", "The remaining notes are on the crystal's structure and ground state.", "A partly filled 5f shell has several states in r²SCAN, and a calculation can end in one that is up to 0.1 eV per atom above the lowest, with another gap and another ranking of the magnetic orders.", "r²SCAN puts the filled 5f levels of plutonium too high and the empty ones too low, so the real gap may be much wider than r²SCAN's, as it was by 1.5 to 2 eV in our tests of three dioxides.", "With spin–orbit coupling a gap in r²SCAN is usually too narrow, so it needn't be nearer the real one than the gap without.", "r²SCAN can choose the wrong magnetic order, or give one to a crystal that really has none."], "caution": "The crystal's structure or ground state is in some doubt; see the notes after the results.", "structure": {"cell": {"a": 5.34, "c": 11.795}, "sites": [["Ba", "2b", 0, 0, 0], ["Pd", "2c", "1/3", "2/3", 0.25], ["Pu", "2d", "2/3", "1/3", 0.25], ["O", "12i", -0.0074, 0.3632, 0.6544]], "relaxed_in": "r²SCAN", "starting_structure": "a calculated one from the Alexandria database"}, "values": {"filled_shells": null, "shares_of_the_band_edges_percent": null}, "ground_state": {"method": "r²SCAN", "program": "our DFT code", "energy_above_hull_meV_per_atom": 83, "magnetic_order": "antiferromagnetic", "kind_of_order_is_decided_in_this_method": false}, "notes_on_the_results": {"notes": ["A run for this analysis departs from the ground state's: a moment differs by 2.05 μB and the gap between the same k-points is 1.14 eV in place of 0.87. So one of the two isn't converged, or they are in different states. For that reason its figures, which follow, don't count as the crystal's values. Filled states per atom, of the shells that this analysis covers, with their centre, and in brackets their mean energies around the 10% and the 90% mark: Ba 5p, 5.9 electrons at −10.97 eV (−11.06 to −9.88); Pd 4d, 7.8 electrons at −4.24 eV (−5.85 to −0.99); Pu 6d, 1.5 electrons at −4.06 eV (−5.75 to −1.93); Pu 5f, 4.8 electrons at −1.55 eV (−3.68 to −0.04); O 2p, 4.7 electrons at −2.98 eV (−5.38 to −1.05). Energies are from the valence-band top, and states are counted down to −12 eV, or −17 for Ba 5p. A shell may have gaps between its marks, and a little weight in a distant band can pull either one far out. The d shell of Pu is wide enough to take in part of its neighbours' states, so its count can be too high. The highest energy at which Ba 5p holds most of the states is −10.77 eV, and the next band begins 4.75 eV above that. In reality the 5f states of Pu are much changed by spin–orbit coupling and by correlation, which are left out, so their figures are only a rough guide.", "A run for this analysis departs from the ground state's: a moment differs by 2.05 μB and the gap between the same k-points is 1.14 eV in place of 0.87. So one of the two isn't converged, or they are in different states. For that reason its figures, which follow, don't count as the crystal's values. States within 0.3 eV of the valence-band top: 81% Pu 5f, 15% O 2p and 2% Pd 4d. The highest filled state itself is 79% Pu 5f, 17% O 2p and 1% Pd 4d. States within 0.3 eV of the conduction-band bottom: 57% Pu 5f, 23% O 2p, 15% Pd 4d, 1% Ba 5d, 1% Pu 6d and 3% in other orbitals. The lowest empty state itself is 56% Pu 5f, 23% O 2p, 16% Pd 4d, 1% Pu 6d, 1% Ba 5d and 4% in other orbitals. The analysis covers only Ba 5d, Pd 4d, Pu 6d, Pu 5f and O 2p, so any other shell, such as the s of Ba, Pd and Pu, counts among the other orbitals, however large its part. In reality the 5f states of Pu are much changed by spin–orbit coupling and by correlation, which are left out, so their figures are only a rough guide.", "The remaining notes are on the crystal's structure and ground state.", "The ground state's moments on plutonium are the spins alone, without the orbital moments that spin–orbit coupling brings. The real moments on plutonium, and their order, may be quite different, or they may vanish.", "The magnetic order is undecided, since the lowest states are too close to rank with confidence.", "The gap depends on the order: in r²SCAN and on the same k-points, another state, with a net moment of 2.0 μB per formula unit, has a gap that is 0.14 eV narrower.", "In its magnetic order, a distortion strains the crystal by up to 0.3% and shifts atoms by up to 0.05 Å, which is averaged out in the structure that is given.", "The ground state's band edges weren't searched for again with spin–orbit coupling, so its gap with that may be too wide."]}, "run_times": {"this_property": ["Our DFT code, r²SCAN single point with density of states, 8 runs (36 atoms, 330-point k-mesh for the density of states, spin-polarised): from 2.1 min (72 k-points) to 12 min (160 k-points) on 16 vCPUs, summing to 54 min.", "Of these, the runs added for the analysis of the shells (methods run: r²SCAN) used 7.3 vCPU-hours.", "Of these, the runs added for the analysis of the band edges (methods run: r²SCAN) used 7.2 vCPU-hours.", "A calculation may also rest on runs that weren't added for it."]}}